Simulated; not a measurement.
{"formula": "Sn", "space_group": "Fd-3m", "property": "the optical frequencies, with the atoms that move in each", "method": {"name": "lattice dynamics at Γ, starting from the crystal as relaxed in rev-vdW-DF2", "program": "VASP 6.6.1", "run_in": "rev-vdW-DF2", "as_run": ["VASP calculated the vibrations at Γ from displacements in rev-vdW-DF2, for the relaxed crystal."], "in_general": "The harmonic frequencies at the zone centre of the primitive cell are calculated in the ground state's own method and magnetic order, for a metal or an insulator. They leave out the longitudinal shift, anharmonicity and the rest of the zone, so they can't show that a crystal is stable. Against 15 or more crystals' measurements, r²SCAN's and HSE06's highest frequency was typically 2 or 3% off, more if soft. Our DFT code gives the force constants, or VASP the forces on displaced atoms, from which our own scripts take them. The scripts impose the crystal's symmetry and the acoustic sum rule, and find the modes."}, "notes": ["VASP calculated the vibrations at Γ from displacements in rev-vdW-DF2, for the relaxed crystal."], "values": {"lowest_optical_vibration_at_Γ_in_cm⁻¹": 175, "highest_vibration_at_Γ_without_the_longitudinal_shift_in_cm⁻¹": 175}, "structure": {"origin_choice": 2, "cell": {"a": 6.606}, "sites": [["Sn", "8a", 0.125, 0.125, 0.125]], "relaxed_in": "rev-vdW-DF2", "starting_structure": "a measured one from the Crystallography Open Database"}, "notes_on_the_results": {"notes": ["Optical vibrations at Γ in cm⁻¹: 175 (×3).", "The root mean square of all the frequencies at Γ, with the three acoustic ones as zero, is 124 cm⁻¹."]}, "run_times": {"this_calculation": ["VASP, rev-vdW-DF2 forces in one displaced cell for Γ phonons (2 atoms, 14×14×14 k-mesh): 61 s on 16 vCPUs (AMD EPYC)."]}}